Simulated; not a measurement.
{"formula": "La3SbO3", "space_group": "C2/m", "property": "point defect", "of": {"defect": "interstitial La"}, "method": {"name": "r²SCAN supercell at one k-point, searched from several starting structures in PBEsol, corrected for its size, and set against HSE06's band edges", "program": "VASP 6.6.1, with our DFT code for the band edges and the permittivity, and pydefect 0.10.1 for the correction"}, "notes": ["Charges from +3 to −3 were calculated, in a supercell of 70 atoms whose images lie 12.4 Å apart. There, at one mean-value k-point, away from Γ, VASP relaxed 22 defect structures with PBEsol, and then, with r²SCAN, the best at each charge that the defect held. A relaxation stops, often at its first step in the second functional, once it is predicted to gain under 4 meV more in the first or 8 meV in the second, and that gain is counted. One that runs out of steps may have up to 50 meV left. The size correction (after Kumagai and Oba) uses a static permittivity of 23 to 31 by axis.", "The band edges are HSE06's, by our DFT code, 1.3 eV apart. Aligned by the mean electrostatic potential, HSE06's valence-band top lies 0.09 eV below r²SCAN's, and its conduction-band bottom 0.21 eV above r²SCAN's, whose gap is 0.99 eV with the supercell's settings. These values leave out spin–orbit coupling, which narrows the ground state's gap by 0.03 eV. Unless it is said below, a deep level stays put while those edges move, so its depth changes by that edge's shift.", "Each charge's spin was chosen at a k-point that splits degenerate levels, and in PBEsol unless another came close there, so a higher one may be the true one. Only its likeliest places were calculated, so a lower one may have been missed. Only the nearest neighbours are listed, so longer bonds may be left out."], "caution": "Some of these results are doubtful; see the notes after them.", "structure": {"cell": {"a": 13.893, "b": 4.123, "c": 12.379, "beta": 118.66}, "sites": [["La", "4i", 0.1192, 0, 0.4442], ["La", "4i", 0.1279, 0, 0.8989], ["La", "4i", 0.3462, 0, 0.7933], ["Sb", "4i", 0.377, 0, 0.317], ["O", "4i", 0.064, 0, 0.2024], ["O", "4i", 0.3104, 0, 0.589], ["O", "4i", 0.3392, 0, 0.9883]], "relaxed_in": "r²SCAN", "starting_structure": "a measured one from the Crystallography Open Database"}, "values": {"stable_charges": null, "transition_levels": null, "formation_energy_with_fermi_level_at_valence_band_top_eV": null, "formation_energy_with_fermi_level_in_mid_gap_eV": null}, "ground_state": {"method": "r²SCAN", "program": "our DFT code", "energy_above_hull_meV_per_atom": 0, "magnetic_order": "none"}, "notes_on_the_results": {"notes": ["The defect's levels aren't settled, since at a charge of −3 a run didn't finish or didn't settle.", "The study goes on without counting those runs of the defect, so none of the numbers below is settled. As the Fermi level rises through the gap, the defect's charge goes from +3 to 0, then −1, then −2, then −3. (+3/0) lies 0.18 eV above the valence-band top and 1.12 eV below the conduction-band bottom. It takes more than one electron at once, but there the charge +2 lies 0.00 eV higher and +1 lies 0.09 eV higher, so near that a negative U isn't shown. (0/−1) lies 0.59 eV above the valence-band top and 0.71 eV below the conduction-band bottom. (−1/−2) lies 0.69 eV above the valence-band top and 0.61 eV below the conduction-band bottom. (−2/−3) lies 0.98 eV above the valence-band top and 0.32 eV below the conduction-band bottom.", "At a charge of +3, it has 4 O at 2.22 to 2.39 Å, and one La atom has moved 0.9 Å away from it. At a charge of 0, with one unpaired electron and 39% of the atoms' spin on one La, it has 4 O at 2.35 to 2.51 Å. At a charge of −1, it has 4 O at 2.40 to 2.67 Å and 2 La at 2.87 to 2.93 Å. At a charge of −2, with one unpaired electron and 34% of the atoms' spin on one La, it has 4 O at 2.38 to 2.73 Å and 1 La at 2.82 Å. At a charge of −3, with two unpaired electrons and 41% of the atoms' spin on three La, it has 4 O at 2.49 to 2.69 Å and 3 La at 2.86 to 2.98 Å.", "Formation energy, not settled: 4.24 eV with the Fermi level in mid-gap (3.77 eV at the valence-band top and 2.67 eV at the conduction-band bottom), under the conditions of growth that favour the defect most, with a chemical potential, counted from the element at 0 K, of −0.60 eV for La, in equilibrium with solid La₂O₃ from the Materials Project and solid La₇Sb₄O₄ (structure by analogy). Under the conditions that favour it least, it costs 1.27 eV more.", "At a charge of −2 the defect can capture a hole from the valence-band top, which frees 0.69 eV. Its luminescence isn't settled, since its levels aren't, so these numbers are only for information. The atoms then move, by 6.0 amu^½ Å in mass-weighted distance, and give 0.26 eV to phonons, so the emission peaks at 0.43 eV. Of that relaxation, 0.15 eV is the correction for the cell's size, mostly for the ions' polarisation beyond it. The motion and its forces are only those within the cell. By the forces that set off that motion, the phonons' mean energy is 39 meV, and so the Huang–Rhys factor is 6.8. That makes the band 0.24 eV wide at half its height in the cold, and 0.30 eV at 300 K. The two states' parabolas cross 0.17 eV up, which is the classical barrier to capture without light. Any error in HSE06's gap passes into these energies.", "At a charge of +3, +1 and −3 at least one starting structure didn't settle, or rearranged the whole cell, and is left out. Where La has a partly filled d or f shell, its levels are less sure, since r²SCAN misplaces such a shell. The spin isn't settled, since with three unpaired electrons the charge of −2 lies only about 0.14 eV higher than with one; and with no unpaired electrons the charge of −3 lies only about 0.14 eV higher than with two. Much of the conduction-band bottom lies on La, whose 4f levels r²SCAN misplaces, so the defect's levels are less sure than usual. That near the valence-band top, and at so high a charge, (+3/0) may not lie in the gap at all, given the error of the correction for the cell's size.", "The remaining notes are on the crystal's structure and ground state.", "At its size, the gap in r²SCAN is typically 20 to 40% too narrow, by our tests, and can be under half the real one."], "on_the_method": {"known_error": "This sort of defect wasn't checked systematically, but donors' levels deeper than 0.1 eV were 0.4 eV from measured ones on average, and anion vacancies' 0.6 eV; formation energies were 0.5 eV off for Schottky and Frenkel pairs, nearly all in halides, and a like calculation of neutral oxygen vacancies was 0.8 eV off."}}, "run_times": {"this_property": ["Our DFT code, HSE06 single point with band energies (14 atoms, 54 k-points, bands at 4 k-points): 6.5 min on 16 vCPUs (AMD EPYC).", "Our DFT code, r²SCAN single point with band energies (14 atoms, 100 k-points, bands at 4 k-points): 23 s on 4 vCPUs (AMD EPYC).", "Our DFT code, r²SCAN DFPT Γ-point phonons, permittivity and Born charges with their ground state (14 atoms, 80 k-points, 405-point k-mesh for the density and further k-points of its own for the field's response): 3.0 min on 16 vCPUs (AMD EPYC).", "pydefect, finite-size charge corrections, 37 runs: 2 to 3 s each on 4 vCPUs, summing to 85 s.", "Its runs, timed or not, include those on the perfect crystal, and any on an element, but not those behind its hull of competing phases."]}}